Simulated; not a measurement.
{"formula": "HfTi3Rh2", "space_group": "P4mm", "property": "orbital make-up of the electronic states", "method": {"name": "r²SCAN, with Löwdin's projections of the states", "program": "our DFT code", "known_error": "In our tests on 61 crystals, our DFT code and VASP agreed within 0.05 eV on a centre and 1 point on a share nine times in ten, but another choice of orbitals often changes a share by 10 to 60% of itself, and typically moves a centre by 0.1 eV, or by 0.3 for an early metal's d and 0.7 for a metal's p."}, "notes": ["Our DFT code projects the states on free atoms' orbitals, made orthogonal by Löwdin's method, and our own script averages over energy, so counts and shares are approximate.", "A shell's centre is the mean energy of the middle 80% of its filled states, over all its element's atoms, and its marks are the means around their 10% and 90% points. Its count includes its share of the bonds, so a formally empty shell has one too.", "Energies are from the Fermi level, and states are counted down to −12 eV, or −17 for Hf 5d and Ti 3d. A shell may have gaps between its marks, so its centre is a mean and needn't be a level. Weight in a distant band can pull a mark far out, and the centre too.", "Densities of states are of both spins, and are converged to about 5%, except beside narrow peaks and in dips. Those at the Fermi level are averaged over about 0.1 eV, so beside a steep edge they take in its tail.", "The rest of the states lies in shells that aren't named, such as most elements' outer s, or in no orbital, as between the atoms. Most metals' empty p shells aren't projected on, so their neighbours' counts and shares take in part of that weight.", "These states are calculated without spin–orbit coupling, which would split Hf 5d."], "values": {"filled_shells": {"Hf 5d": {"electrons_per_atom": 3.1, "centre_eV": -2.04, "lower_mark_eV": -4.4, "upper_mark_eV": -0.5}, "Ti 3d": {"electrons_per_atom": 2.8, "centre_eV": -1.66, "lower_mark_eV": -4.0, "upper_mark_eV": -0.4}, "Rh 4d": {"electrons_per_atom": 8.3, "centre_eV": -3.38, "lower_mark_eV": -4.5, "upper_mark_eV": -1.8}}, "states_at_the_fermi_level_per_eV_per_atom": 0.46, "mean_states_per_eV_per_atom_in_ranges_from_the_fermi_level": {"−1.5 to 0 eV": 0.94, "−0.3 to 0 eV": 0.52, "0 to 0.3 eV": 0.59, "0 to 1.5 eV": 1.15}, "shares_at_the_fermi_level_percent": {"Ti 3d": 51, "Rh 4d": 18, "Hf 5d": 15, "the rest": 17}, "states_at_the_fermi_level_per_eV_per_atom_of_its_element": {"Hf 5d": 0.4, "Ti 3d": 0.47, "Rh 4d": 0.24}}, "structure": {"cell": {"a": 3.095, "c": 10.058}, "sites": [["Hf", "1a", 0, 0, 0], ["Ti", "1a", 0, 0, 0.3276], ["Ti", "1b", 0.5, 0.5, 0.4981], ["Ti", "1b", 0.5, 0.5, 0.8099], ["Rh", "1a", 0, 0, 0.6526], ["Rh", "1b", 0.5, 0.5, 0.1748]], "relaxed_in": "r²SCAN", "starting_structure": "a calculated one from the Open Quantum Materials Database"}, "ground_state": {"method": "r²SCAN", "program": "our DFT code", "energy_above_hull_meV_per_atom": 21, "magnetic_order": "none"}, "notes_on_the_results": {"notes": ["Within 1.5 eV of the Fermi level the density of states, per eV and atom and averaged over about 0.1 eV, is highest (2.38) at +1.25 eV. Within 1.5 eV of the Fermi level it is lowest (0.46) at −0.05 eV."]}, "run_times": {"this_property": ["Our DFT code, r²SCAN single point with density of states (6 atoms, 484 k-points, 3,087-point k-mesh for the density of states): 69 s on 4 vCPUs (AMD EPYC)."]}}